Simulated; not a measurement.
{"formula": "La3Ni8Al", "space_group": "R3m", "property": "relaxed structure and formation energy", "method": {"name": "r²SCAN", "program": "dft", "known_error": "On alloys and other crystals with few anions or none in our tests, it missed measured formation enthalpies by 0.05 eV per atom and volumes by 1.5% on average. Its competing phases and elements may have used any of our builds. Put on one zero, their energies agreed within 0.13 meV per atom in nine of ten, but about one magnetic run in fifty ended in another state."}, "notes": ["A learned potential took the relaxation's first steps, and DFT finished it. No distortion of lower symmetry was looked for, except any that an order of spins or orbitals brings, so the crystal may be unstable against one.", "The hull is built from a list of measured and predicted phases of these elements, in the same method. Most of those were relaxed by a learned potential and then loosely by DFT, which in a few left the potential's cell as it was.", "In our tests the cohesive energies of 22 transition metals missed by 0.4 eV per atom on average, and a compound carries its elements' errors in proportion.", "The states at the Fermi level are averaged over about 0.1 eV.", "A label such as La1 counts that element's sites, in the structure's order.", "The formation energy is relative to double hcp La, ferromagnetic fcc Ni and fcc Al."], "caution": "Some of these results are doubtful; see the notes after them.", "structure": {"cell": {"a": 5.053, "c": 24.89}, "sites": [["La", "3a", 0, 0, 0], ["La", "3a", 0, 0, 0.1271], ["La", "3a", 0, 0, 0.5118], ["Ni", "3a", 0, 0, 0.3149], ["Ni", "3a", 0, 0, 0.8158], ["Ni", "9b", 0.167, 0.833, 0.903], ["Ni", "9b", 0.1695, 0.8305, 0.3955], ["Al", "3a", 0, 0, 0.6357]], "relaxed_in": "r²SCAN", "before_relaxation": {"source": "a calculated one from the Alexandria database", "space_group": "R3m", "cell": {"a": 5.102, "c": 25.042}, "sites": [["La", "3a", 0, 0, 0], ["La", "3a", 0, 0, 0.1276], ["La", "3a", 0, 0, 0.5124], ["Ni", "3a", 0, 0, 0.3155], ["Ni", "3a", 0, 0, 0.8162], ["Ni", "9b", 0.1671, 0.8329, 0.9028], ["Ni", "9b", 0.1691, 0.8309, 0.3964], ["Al", "3a", 0, 0, 0.637]]}}, "values": {"formation_energy_eV_per_atom": -0.271, "energy_above_hull_meV_per_atom": 79, "cohesive_energy_eV_per_atom": 4.65, "band_gap_eV": 0.0, "states_at_fermi_level_per_eV_per_atom": 0.57, "unenhanced_sommerfeld_coefficient_mJ_per_K2_per_mol_of_atoms": 1.35, "density_g_per_cm3": 8.27, "volume_Å3_per_atom": 15.29, "magnetic_order": "none", "dimensions_of_bonding": 3, "is_polar": true, "nearest_neighbours_Å": {"Ni–Ni": 2.44, "Ni–Al": 2.73, "La–Ni": 2.82}, "neighbours": {"La1": "12 Ni (3 at 2.82, 3 at 2.95 and 6 at 2.96 Å), 3 Al at 3.02 Å and 1 La at 3.16 Å", "La2": "12 Ni (3 at 2.97, 6 at 3.00 and 3 at 3.08 Å) and 4 La (1 at 3.16 and 3 at 3.18 Å)", "La3": "12 Ni (6 at 2.91, 3 at 3.01 and 3 at 3.25 Å), 1 Al at 3.08 Å and 3 La at 3.18 Å", "Ni1": "6 Ni (3 at 2.44 and 3 at 2.49 Å), 3 Al at 2.93 Å and 3 La at 2.95 Å [icosahedron]", "Ni2": "6 Ni (3 at 2.60 and 3 at 2.62 Å) and 6 La (3 at 2.97 and 3 at 3.01 Å) [icosahedron]", "Ni3": "6 Ni at 2.44 to 2.62 Å, 4 La (1 at 2.82, 2 at 2.91 and 1 at 3.08 Å) and 2 Al at 3.01 Å [icosahedron]", "Ni4": "6 Ni at 2.48 to 2.60 Å, 1 Al at 2.73 Å and 5 La (2 at 2.96, 2 at 3.00 and 1 at 3.25 Å) [icosahedron]", "Al": "12 Ni (3 at 2.73, 3 at 2.93 and 6 at 3.01 Å) and 4 La (3 at 3.02 and 1 at 3.08 Å)"}, "lowest_mixture_of_other_formulas": [{"formula": "La7Ni16", "space_group": "I-42m", "share_of_atoms": 0.548, "formation_energy_eV_per_atom": -0.278, "structure_is_from": "the Materials Project"}, {"formula": "LaNi4Al", "space_group": "Cmmm", "share_of_atoms": 0.357, "formation_energy_eV_per_atom": -0.419, "structure_is_from": "the Materials Project"}, {"formula": "LaNi2Al", "space_group": "R-3m", "share_of_atoms": 0.095, "formation_energy_eV_per_atom": -0.5, "structure_is_from": "Alexandria"}], "energy_above_that_mixture_meV_per_atom": 79}, "notes_on_the_results": {"notes": ["In a separate calculation of its elastic constants at 0 K, a strain lowered the structure's energy, so it came out mechanically unstable. These values are for it undistorted.", "Another structure of this formula, one built by analogy with a form of Dy₃Ni₈Al, in space group P6_3/mmc, lies 1 meV per atom above the crystal, which counts as a tie, and its volume is about 2% larger.", "No lower state came from starting with parallel or opposed spins."]}, "run_times": {"relaxation_and_ground_state": ["The learned potential PET-OMat, first guess at the structure, which DFT may not use (12 atoms): 20 s on 4 vCPUs (AMD EPYC).", "r²SCAN single point, 8 runs (12 atoms): from 16 s (196 k-points, light settings) to 44 s (196 k-points, spin-polarised, light settings) on 4 vCPUs (Intel Xeon), summing to 4.6 min.", "r²SCAN single point, 4 runs (spin-polarised, light settings): from 18 s to 38 s (both of those: 12 atoms, 196 k-points) on 16 vCPUs, summing to 2.0 min.", "r²SCAN relaxation (12 atoms, 242 k-points, 5 steps): 15 s on 16 vCPUs (Intel Xeon).", "r²SCAN single point with band energies (12 atoms, 256 k-points, bands at 150 k-points): 20 s on 16 vCPUs (Intel Xeon).", "Together these used 62 vCPU-minutes."]}}